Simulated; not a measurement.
{"formula": "MoO2", "space_group": "P4_2/mnm", "property": "core-level binding energy in X-ray photoemission", "of": {"line": "O 1s"}, "method": {"name": "r²SCAN+U (U = 2.7 eV on Mo) without the valence electrons' spin–orbit coupling, with a core electron lifted to the Fermi level on one atom in a supercell of 48 atoms, and the valence electrons relaxed (ΔSCF)", "program": "dft", "known_error": "We have set no line with a U against a measurement. Without one, r²SCAN's own energies in crystals with a gap were usually too high, by up to 1.3 eV for a 1s line and 3.8 for others."}, "notes": ["The spins were started in the crystal's ferromagnetic order.", "The energies are the calculation's own, with no measured line to set their scale. In the supercell, the DFT code's search for a lower state of the electrons was off. Satellites, vibrations and surfaces are left out.", "The remaining notes are on the crystal's structure and ground state.", "r²SCAN+U can choose the wrong magnetic order, or give one to a crystal that really has none."], "caution": "Some of these results are doubtful; see the notes after them.", "structure": {"cell": {"a": 4.655, "c": 3.201}, "sites": [["Mo", "2a", 0, 0, 0], ["O", "4f", 0.3033, 0.3033, 0]], "relaxed_in": "r²SCAN+U (U = 2.7 eV on Mo)", "starting_structure": "a calculated one from the Materials Project"}, "values": {"binding_energy_from_the_fermi_level_eV": 529.27, "counted_from": "the Fermi level"}, "ground_state": {"method": "r²SCAN+U", "program": "dft", "energy_above_hull_meV_per_atom": 0, "magnetic_order": "ferromagnetic"}, "notes_on_the_results": {"notes": ["A magnetic oxide or halide that has no gap here may be a false metal, whose orbitals can rearrange throughout the supercell once the hole lowers the symmetry, and so make the hole too cheap. A cell of 24 atoms gives the same cost within 0.1 eV, which shows no sign of such a rearrangement. It doesn't tell whether the real crystal has a gap.", "The remaining notes are on the crystal's structure and ground state.", "The crystal's relaxation moved far from the starting structure.", "The crystal's relaxation began in space group P2_1/c with 12 atoms in the primitive cell, and ended within 0.03 Å of the higher symmetry of space group P4_2/mnm.", "Learned potentials relaxed some other structures of this formula and put them higher, and DFT didn't calculate them, so one may still be lower.", "The crystal comes out as a metal with its U, which suits insulators: a U favours moments, and an order of charges or orbitals that would open a gap can be missed.", "A U works against bonds between atoms of Mo or W, and favours moments in their place: in our tests with r²SCAN, it removed the pairs of MoO₂'s measured structure, and took the real La₂Mo₂O₇ from 9 to 67 meV per atom above the hull. Here such atoms have moments and lie near enough to bond, so those moments, the structure and any gap may be false, and the crystal may seem more stable than it is."]}, "run_times": {"this_property": ["r²SCAN+U single point, 2 runs (12 atoms, 192 k-points, spin-polarised): 17 to 22 s each on 4 vCPUs (AMD EPYC).", "r²SCAN+U ΔSCF core-level binding energy from a ground state and a core-hole run, 2 runs (spin-polarised): 74 s (24 atoms, 96 k-points) and 2.8 min (48 atoms, 48 k-points) on 16 vCPUs (AMD EPYC).", "r²SCAN single point (12 atoms, 192 k-points, spin-polarised): 22 s on 4 vCPUs (AMD EPYC).", "r²SCAN ΔSCF core-level binding energy from a ground state and a core-hole run (48 atoms, 48 k-points, spin-polarised): 1.9 min on 16 vCPUs (AMD EPYC).", "Together these used 99 vCPU-minutes."]}}